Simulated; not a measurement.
{"formula": "CdTe", "space_group": "Pnma", "property": "band gap under pressure", "method": {"name": "r²SCAN+rVV10, from cells of slightly less and more volume with the shape and atoms relaxed, at 0 K", "program": "dft", "known_error": "In our tests of r²SCAN on nine mostly stiff crystals without moments, the gap's dE/d ln V was on average 1.0 eV from the measured one and its dE/dP 7 meV per GPa, though a soft crystal's error per GPa can be many times that."}, "notes": ["The slopes leave out spin–orbit coupling, which can change them.", "The remaining notes are on the crystal's structure and ground state.", "Without spin–orbit coupling, a narrow gap in r²SCAN+rVV10 of a compound of Sb, Te, Hg or Tl can be too wide as well as too narrow.", "With spin–orbit coupling a gap in r²SCAN+rVV10 is usually too narrow, so it needn't be nearer the real one than the gap without."], "caution": "Some of these results are doubtful; see the notes after them.", "structure": {"cell": {"a": 7.155, "b": 4.803, "c": 7.679}, "sites": [["Cd", "4c", 0.1194, 0.25, 0.1241], ["Te", "4c", 0.2306, 0.25, 0.4749]], "relaxed_in": "r²SCAN+rVV10", "starting_structure": "a calculated one from the Alexandria database"}, "values": {"gap_slope_with_pressure_meV_per_GPa": -154, "gap_slope_with_log_volume_eV": 2.46, "least_direct_gap_slope_with_log_volume_eV": null, "hydrostatic_bulk_modulus_GPa": 15.9}, "measured": ["Measured on CdTe (zincblende, F-43m): bulk modulus 42 GPa (powder, high-pressure XRD).", "Measured on CdTe (cubic, F-43m): bulk modulus 42.4 GPa (298 K).", "Measured on CdTe (phase not stated): bulk modulus 42.4 GPa (298 K, adiabatic, from measured elastic constants).", "Measured on CdTe (F-43m): pressure slope of the gap 80 meV/GPa (direct).", "Measured on CdTe (F-43m): pressure slope of the gap 80 meV/GPa.", "Measured on CdTe (F-43m): pressure slope of the gap 78 meV/GPa (absorption)."], "ground_state": {"method": "r²SCAN+rVV10", "program": "dft", "energy_above_hull_meV_per_atom": 79, "band_gap_eV": 0.84, "band_gap_with_spin_orbit_eV": 0.64, "magnetic_order": "none"}, "notes_on_the_results": {"notes": ["With 2% less and more volume (steps of 0.02 in ln V), and the shape and atoms relaxed, the pressure changes by +0.34 and −0.30 GPa, which is a bulk modulus of 15.9 GPa. Each 1% of volume changes a by 0.38%, b by 0.00% and c by 0.62%.", "The r²SCAN+rVV10 gap changes by −47 meV when squeezed and by +51 meV when stretched, so dE/d ln V is 2.46 eV and dE/dP is −153.9 meV per GPa.", "The least direct gap changes by −50 meV when squeezed and by +60 meV when stretched. Those make no single slope. The squeezed side alone gives a dE/d ln V of 2.50 eV and the stretched side 2.98, and neither counts as a result.", "The remaining notes are on the crystal's structure and ground state.", "The crystal lies 79 meV per atom above another structure of this formula, a measured one (COD 9008840) in space group F-43m."]}, "run_times": {"this_property": ["r²SCAN+rVV10 relaxation in a fixed cell, 8 runs (8 atoms, 144 k-points): from 5 s (1 step) to 32 s (4 steps) on 16 vCPUs, summing to 1.9 min.", "r²SCAN+rVV10 single point with band energies, 3 runs (8 atoms, 90 k-points, bands at 48 k-points): 12 to 27 s each on 4 vCPUs (Intel Xeon), summing to 63 s.", "Together these used 34 vCPU-minutes."]}}